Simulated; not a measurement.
{"material": "amorphous Hf₆₁Ta₃₉ oxide", "nominal_atomic_percent": {"Hf": 19.09, "O": 68.7, "Ta": 12.21}, "how_its_cells_were_made": "The learned potential PET-MAD-S 1.6 cooled 6 melts of about 99 atoms (starting temperature 4400 to 4500 K) at 98 to 99 K/ps, with its pressure corrected to DFT's, to 45% of their starting temperature, and then to 300 K in a few ps. VASP, in r²SCAN+rVV10 without spin, then relaxed each glass's atoms and volume at 0 K. Springs kept the hot anions from pairing. So fast a quench leaves more disorder than a real glass has, and the composition may really crystallise or unmix.", "cell": "Number 1 of 6. One cell's values scatter about the glass's.", "atoms_in_the_cell": {"Hf": 19, "O": 68, "Ta": 12}, "structure": {"method": "A learned potential's quench, last relaxed in r²SCAN+rVV10 by our DFT code.", "cubic_cell_side_angstrom": 10.85, "positions_angstrom": {"Hf": [[0.77, 6.5, 6.23], [5.34, 4.15, 5.29], [0.81, 5.01, 0.21], [0.13, 2.62, 8.18], [0.92, 9.75, 3.79], [10.54, 6.2, 3.06], [6.77, 7.16, 3.17], [2.42, 1.43, 6.26], [8.24, 1.43, 1.18], [4.8, 1.69, 2.23], [3.31, 4.41, 8.42], [8.47, 4.89, 5.16], [2.63, 10.62, 9.71], [4.38, 5.25, 0.75], [2.82, 3.83, 3.24], [1.23, 1.5, 1.58], [0.83, 8.44, 0.94], [2.97, 9.05, 6.52], [8.08, 1.88, 6.88]], "O": [[4.46, 2.82, 9.32], [2.76, 10.82, 7.66], [2.8, 9.04, 0.29], [1.16, 6.53, 1.58], [4.18, 3.39, 1.26], [6.53, 5.67, 4.72], [4.82, 3.21, 3.62], [6.24, 8.92, 1.89], [2.56, 8.46, 2.82], [4.69, 0.07, 9.68], [9.95, 3.93, 3.98], [0.73, 0.95, 9.17], [2.02, 5.42, 7.3], [3.62, 5.07, 4.81], [6.02, 0.8, 3.84], [7.6, 8.64, 4.23], [2.85, 1.76, 2.81], [3.87, 7.4, 5.75], [4.77, 7.57, 3.28], [0.25, 1.1, 3.47], [10.05, 9.8, 4.86], [8.27, 10.67, 2.37], [10.65, 8.2, 2.82], [7.65, 5.28, 10.15], [2.25, 10.54, 5.13], [1.61, 8.05, 5.06], [0.27, 6.99, 10.22], [6.2, 5.58, 1.74], [9.28, 1.35, 8.45], [7.94, 5.22, 7.09], [8.93, 1.42, 4.87], [1.04, 10.3, 1.84], [9.7, 3.33, 6.55], [2.5, 1.2, 0.15], [4.73, 9.89, 5.83], [1.71, 2.96, 4.85], [5.0, 5.61, 9.55], [0.0, 3.95, 9.59], [4.32, 10.6, 1.88], [9.92, 6.31, 5.13], [6.21, 1.11, 7.59], [9.91, 5.23, 1.28], [6.69, 8.77, 10.06], [8.41, 5.83, 3.17], [3.91, 8.48, 8.41], [8.0, 3.35, 1.58], [6.22, 1.64, 0.59], [10.15, 1.31, 0.54], [0.79, 9.52, 9.84], [4.67, 7.4, 0.39], [9.7, 9.26, 0.35], [2.17, 2.81, 7.81], [1.38, 5.73, 4.18], [8.1, 7.35, 1.27], [10.18, 6.57, 7.66], [5.08, 4.52, 7.31], [0.41, 1.38, 6.4], [3.36, 5.66, 2.39], [2.69, 5.01, 10.28], [6.43, 6.97, 8.1], [7.16, 3.07, 8.67], [1.28, 8.2, 7.49], [9.44, 9.43, 8.51], [7.1, 3.14, 5.62], [7.48, 10.79, 6.01], [8.02, 0.14, 10.47], [1.28, 3.62, 1.72], [4.35, 2.03, 5.9]], "Ta": [[5.74, 1.58, 9.47], [4.15, 8.81, 1.72], [10.0, 10.82, 9.75], [6.74, 4.97, 8.42], [10.65, 2.39, 4.81], [10.68, 8.0, 8.69], [3.1, 6.87, 4.13], [7.74, 9.12, 0.71], [5.28, 7.66, 9.33], [8.01, 5.17, 1.14], [8.4, 10.33, 4.34], [5.61, 0.58, 5.67]]}}, "density": {"method": "The volume that VASP's r²SCAN+rVV10 gave after the learned potential's quench.", "known_error": "It was 4% from the measured density (root mean square) in 45 oxide glasses and dense films.", "g_per_cm3": 8.65}, "thermal_conductivity": {"method": "Calculated by the harmonic theory of Allen and Feldman, in r²SCAN+rVV10 without spin, by our plane-wave PAW DFT code. That relaxed the cell's atoms again at its volume, to 0.003 eV/Å, and found its force constants by perturbation theory, at 500 eV and Γ. They were interpolated to 4×4×4 wavevectors, with the long-ranged forces of the Born charges. A mode's diffusivity sums its couplings to the others by the heat flux, and we gave that sum's delta function a Gaussian's standard deviation of 1.1 meV, which is four spacings of the lower half of the modes. The modes have Bose–Einstein statistics, and the structure is frozen at every temperature. Anharmonicity, the long free paths of sound waves, any electrons' heat and a film's interfaces are left out.", "known_error": "It usually reads low, and it failed its check on films. For about 55 bulk oxide glasses at room temperature, it gave a median 0.8 of the measured value, and 0.65 to 1.1 for eight in ten. About a quarter of those were measured as diffusivities, which we multiplied by our own heat capacities. For 19 oxide and nitride films the median was 0.8 too, but that range was 0.5 to 1.6, and it predicted the changes between one laboratory's films no better than assuming none. In–Zn and In–Ga–Zn oxides read 0.45 to 0.75, and no oxide of Hf or Zr could be checked. Other temperatures are nearly unchecked, and the cold values can be much lower still, as Si₃N₄'s was at 100 K.", "at_300_k_w_per_m_k": 0.794, "along_x_y_and_z_at_300_k_w_per_m_k": [0.798, 0.816, 0.77], "by_temperature_w_per_m_k": {"100 K": 0.39, "150 K": 0.535, "200 K": 0.647, "250 K": 0.731, "300 K": 0.794, "400 K": 0.876, "500 K": 0.924, "600 K": 0.953}}, "dielectric_response": {"method": "Perturbation theory in r²SCAN+rVV10 by our DFT code, on a shifted 2×2×2 mesh, with the ions' part from the harmonic modes at Γ. One soft mode can dominate that part in a cell.", "known_error": "These weren't themselves checked against measurements. In 356 oxide cells both constants were a median 2% above those of a method in VASP, whose static constant erred by about 25% against measured oxides. That one was 1.6 to 1.8 times too high for five of nine films with much La or Zr, and only 0.4 to 0.6 of the four highest measured constants, those of Nb₂O₅, SrTa₂O₆, LaLuO₃ and a bismuth borate.", "electronic_dielectric_constant": 4.32, "static_dielectric_constant": 18.2, "mean_born_charges_e": {"Hf": 5.21, "O": -2.47, "Ta": 5.74}}, "run_times": ["r²SCAN+rVV10 relaxation, perturbation theory with a field and Allen–Feldman sums in our DFT code (99 atoms): 861 s on 16 vCPUs (AMD EPYC)."]}